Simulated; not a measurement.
{"property": "XPS core-level shifts at a defect", "host": "α-Al₂O₃", "formula": "Al2O3", "space_group": "R-3c", "defect": "Cl on a site of O next to an interstitial O", "symbol": "Cl_O–O_i(+1)", "charge": 1, "series": ["Core-level shifts of Cl in α-Al₂O₃", "Core-level shifts of the host's atoms around a guest on a site of O next to an interstitial O in α-Al₂O₃"], "method": "Every value is calculated by DFT, and not measured, in the plane-wave PAW program VASP 6.6.1. The cell has 190 sites, on a lattice from r²SCAN in our DFT code, with one mean-value k-point, a cutoff of 410 eV and the PAW files Al_GW, Cl_GW and O. The start is the lowest state of this charge in an earlier search of many sites, shapes and spins, in r²SCAN and HSE06. Its relaxation is in the meta-GGA r²SCAN, as a closed shell. That state's bonds, charges and core levels are used to choose at most three atoms, within 5.5 Å of the defect. On that structure, r²SCAN, the screened hybrid HSE06 and the GGA PBEsol give each one's binding energy as the difference of two total energies (ΔSCF), without and with a whole core hole. Its electron leaves the cell, the valence electrons relax, and the atoms and the other core electrons are held. The hole has no spin, and there is no spin–orbit coupling. Such an energy holds a constant of the PAW file, so only its shift is given, from a reference in the same supercell. Our own code aligns each cell with the perfect one by its far atoms' core levels, and takes out the potential of a charged defect's images, as Kumagai and Oba's point charges (Phys. Rev. B 89, 195205) in the crystal's calculated static permittivity. Bader charges are from critic2, with the smooth valence density summed in the whole density's basins, so they can differ from all-electron ones. The warm-ups start from neutral atoms' density, which in a charged cell draws a harmless warning from VASP's mixer (BRMIX).", "definitions": "A positive shift is to a higher binding energy. It's that between two peaks of one sample, with one Fermi level, in the limit of few defects. A defect that moves the Fermi level also moves all the peaks together, which isn't counted. A charged defect's own potential is counted, with no screening by free carriers or by a nearby defect of the other sign. The initial-state part is from the Kohn–Sham core level in the ground state, and the screening part is the rest, which is negative where the electrons screen the hole better than at the reference. The final state is the one that an SCF with a closed shell reached, and there are no satellites, widths or intensities. Few atoms lie beside a dilute defect, so a shift doesn't show that its peak could be seen. A small v is a vacancy.", "lab_check": "This method missed its lab check, whose mark was a mean miss of 25%. On 36 shifts of a host's atom with one or two known bonds changed, r²SCAN's mean miss was 0.63 eV, or 56% of the measured shifts' mean size (59% in HSE06 and 52% in PBEsol). Of the 34 that were measured at 0.3 eV or more, it gave 33 the right sign and 1 almost no shift, but it gave the smaller shift of Si–H in silicon the wrong sign. All are lines of O, C, Si, Ge or As, so no metal's line was checked, and none was measured at a lone defect in a bulk crystal. They are of the same bond at a surface, at an interface or in a film, where its strain, screening and charge differ. Our shift was too large in 13 of the 14 where our defect was charged (mostly O–H), and too small in 15 of the 22 where it was neutral. On 6 shifts between two forms of a guest, mostly in heavily doped or implanted samples, r²SCAN's mean miss was 2.55 eV (89%), with every sign right. Most of that miss is from two shifts in SiO₂ between forms of opposite charge, which it made about 2.5 times too large.", "known_error": "In our tests in r²SCAN, a cell about twice as large moved 35 shifts at 16 charged defects by a mean 0.02 eV (1.5% of their mean size) and at most 0.08, and 12 shifts at 6 neutral ones by a mean 0.04 eV (6%) and at most 0.15, at a deep defect in silicon. A cutoff of 600 eV with harder PAW files for the light elements moved 20 shifts by a mean 0.01 eV (0.7%). Like atoms' core levels in the perfect cells differ by up to 0.04 eV, and mostly by under 0.01, so a shift of under 0.1 eV means little. Searching 61 defects again, with three times the random moves, found a lower state at 7 of their 183 stable charges (4%).", "notes": ["A list of an atom's neighbours stops at twelve or fourteen, and may skip mere contacts, so more atoms can lie within its range of lengths.", "In our tests on a few gas molecules, the frozen core of this PAW file for Al put two Al 2p shifts a mean 0.15 eV (12%) off all-electron ΔSCF's in PySCF."], "lines": [{"line": "Cl 2p", "atom": "Cl2", "which": "the defect's own Cl", "neighbours_in_r²SCAN": "4 Al at 2.17 to 2.30 Å and 8 O at 2.65 to 2.80 Å", "Bader_charge_in_r²SCAN_e": -0.9, "against": "the line of Cl_O(+1) in the same crystal", "shift_eV": {"r²SCAN": 0.03, "HSE06": 0.03, "PBEsol": 0.02}, "agreement_between_methods": "The three methods agree that it's within 0.1 eV of zero. They span 0.01 eV.", "parts_in_r²SCAN_eV": {"initial_state": 0.06, "screening": -0.03}, "alignment_and_images_included_in_r²SCAN_eV": 0.04, "reference_sites_in_r²SCAN": [{"neighbours": "4 Al at 2.13 to 2.26 Å and 8 O at 2.66 to 2.76 Å", "Bader_charge_e": -0.91}]}, {"line": "O 1s", "atom": "O1", "which": "part of the defect itself, on no site of O's own or sharing one", "neighbours_in_r²SCAN": "1 O at 1.42 Å and 2 Al at 1.74 to 1.91 Å", "Bader_charge_in_r²SCAN_e": -0.83, "against": "the line of O in the perfect crystal", "shift_eV": {"r²SCAN": 1.72, "HSE06": 1.91, "PBEsol": 1.64}, "agreement_between_methods": "The three methods agree on the sign. They span 0.27 eV, or 15% of their mean size.", "parts_in_r²SCAN_eV": {"initial_state": 1.82, "screening": -0.1}, "alignment_and_images_included_in_r²SCAN_eV": 0.47, "reference_sites_in_r²SCAN": [{"neighbours": "4 Al at 1.86 to 1.97 Å", "Bader_charge_e": -1.67}]}, {"line": "Al 2p", "atom": "Al9", "which": "the Al whose bonds the defect changes most, or one of several such, which is on or near a site of its own, 2.3 Å from the nearest part of the defect", "neighbours_in_r²SCAN": "5 O at 1.76 to 2.04 Å and 1 Cl at 2.30 Å", "Bader_charge_in_r²SCAN_e": 2.5, "against": "the line of Al in the perfect crystal", "shift_eV": {"r²SCAN": 0.76, "HSE06": 0.77, "PBEsol": 0.72}, "agreement_between_methods": "The three methods agree on the sign. They span 0.05 eV, or 7% of their mean size.", "parts_in_r²SCAN_eV": {"initial_state": 0.82, "screening": -0.06}, "alignment_and_images_included_in_r²SCAN_eV": 0.46, "reference_sites_in_r²SCAN": [{"neighbours": "6 O at 1.86 to 1.97 Å", "Bader_charge_e": 2.51}]}], "structure_in_r²SCAN": {"shape": "One Cl lies on a 4-fold site of O, with 4 Al at 2.17 to 2.30 Å and 8 O at 2.65 to 2.80 Å. One O lies 0.85 Å from a 4-fold site of O, with 1 O at 1.42 Å and 2 Al at 1.74 to 1.91 Å. Those two atoms are 2.88 Å apart. Of the host's other atoms, these have drawn apart: Al–O from 1.86 to 2.78 Å.", "largest_force_eV_per_Å": 0.03, "triplet_above_the_closed_shell_at_this_structure_and_k_point_eV": 5.03, "nearest_and_most_shifted_atoms": {"columns": "atom, x, y and z (Å from the defect's middle), Bader charge (e), and initial-state shift (eV; Al 2p, Cl 2p and O 1s) from its own site in the perfect crystal, or for one of the defect's own atoms from its reference", "rows": ["O1 0.085 0.846 1.162 -0.83 +1.82", "Cl2 -0.085 -0.846 -1.162 -0.90 +0.06", "O3 1.329 0.188 0.973 -0.94 +2.49", "Al4 -1.253 0.679 0.066 +2.49 +0.27", "Al5 1.487 1.963 1.828 +2.52 +0.72", "Al6 -1.002 -2.492 -2.231 +2.49 +0.60", "Al7 1.893 -1.012 -0.293 +2.49 +0.42", "O8 -1.777 2.132 0.916 -1.65 +0.43", "Al9 -0.973 0.592 -2.725 +2.50 +0.82", "O10 0.019 1.985 3.213 -1.66 +0.01", "O11 0.549 3.308 0.936 -1.67 +0.26", "O12 -1.883 -0.871 0.891 -1.67 +0.45", "Al13 1.561 -0.931 2.411 +2.50 +0.42", "O14 -0.246 1.794 -1.279 -1.67 +0.46", "O15 -0.144 -0.970 3.079 -1.67 +0.52", "O16 0.847 -2.193 0.964 -1.66 +0.36", "O17 -2.429 0.499 -1.300 -1.67 +0.86", "Al18 -0.871 -2.230 1.750 +2.51 +0.60", "O19 -1.697 -3.566 -3.474 -1.67 +0.61"]}, "references": {"Cl_O(+1)": "One Cl lies on a 4-fold site of O, with 4 Al at 2.13 to 2.26 Å and 8 O at 2.66 to 2.76 Å."}, "primitive_cell_Å": ["-4.7596 0.0000 0.0000", "2.3798 -4.1219 0.0000", "-2.3798 1.3740 4.3321"], "supercell_matrix": [[-2, -3, -1], [0, 2, -1], [3, 0, -1]], "nearest_image_Å": 12.7}, "run_times": ["r²SCAN relaxation in VASP, with core levels and a triplet's single point, 2 runs (190 to 191 atoms): 736 to 813 s each on 16 vCPUs (AMD EPYC).", "r²SCAN relaxation of the perfect cell in VASP, with core levels and Bader charges (190 atoms): 284 s on 16 vCPUs (AMD EPYC).", "r²SCAN single point in VASP, and its Bader charges in critic2, 3 runs (190 to 191 atoms): 176 to 329 s each on 16 vCPUs (AMD EPYC, Intel Xeon).", "r²SCAN single points without a core hole and with each, in VASP, from a semilocal warm-up, 4 runs (190 to 191 atoms): 305 to 917 s each on 16 vCPUs (AMD EPYC).", "HSE06 single point without a core hole, in VASP, from a semilocal warm-up, 3 runs (190 to 191 atoms): 737 to 1,278 s each on 16 vCPUs (AMD EPYC, Intel Xeon).", "HSE06 single point with a core hole, in VASP, from a semilocal warm-up, 6 runs (190 to 191 atoms): 799 to 1,276 s each on 16 vCPUs (AMD EPYC, Intel Xeon).", "PBEsol single points without a core hole and with each, in VASP, from a semilocal warm-up, 4 runs (190 to 191 atoms): 177 to 494 s each on 16 vCPUs (AMD EPYC).", "PBEsol single point without a core hole, in VASP, from a semilocal warm-up (190 atoms): 63 s on 16 vCPUs (Intel Xeon)."]}